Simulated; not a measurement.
{"formula": "Sc(NH3)3Cl3", "space_group": "P-1", "property": "relaxed structure and formation energy", "method": {"name": "r²SCAN+rVV10", "program": "dft", "known_error": "On molecular and organic crystals with hydrogen in our tests, none with a Hubbard U, it put 14 formation energies 0.1 eV per atom below their measured enthalpies, and made volumes 5% too small, on average. Its competing phases and elements may have used any of our builds. Put on one zero, their energies agreed within 0.13 meV per atom in nine of ten, but about one magnetic run in fifty ended in another state."}, "notes": ["The hull is built from a list of measured and predicted phases of these elements, in the same method. Most of those were relaxed by a learned potential and then loosely by DFT, which in a few left the potential's cell as it was.", "In our tests the cohesive energies of 22 transition metals missed by 0.4 eV per atom on average, and a compound carries its elements' errors in proportion.", "The formation energy leaves out zero-point energy, which matters with so much hydrogen, and in our tests those of compounds rich in N–H bonds lay 0.06 to 0.19 eV per atom below their measured enthalpies.", "The cohesive energy is relative to free atoms, and not to free molecules.", "A label such as Sc1 counts that element's sites, in the structure's order.", "Our list of phases has no other structure of this formula, so none was compared.", "In a crystal of molecules, the gap in r²SCAN+rVV10 was typically 35 to 45% narrower than by G₀W₀ in our tests."], "structure": {"cell": {"a": 5.812, "b": 6.741, "c": 9.635, "alpha": 85.26, "beta": 85.82, "gamma": 85.25}, "sites": [["Sc", "1a", 0, 0, 0], ["Sc", "1h", 0.5, 0.5, 0.5], ["N", "2i", 0.1956, 0.9914, 0.7867], ["N", "2i", 0.2099, 0.7214, 0.0804], ["N", "2i", 0.2433, 0.312, 0.418], ["H", "2i", 0.0911, 0.0493, 0.7104], ["H", "2i", 0.0823, 0.32, 0.468], ["H", "2i", 0.1398, 0.5897, 0.0723], ["H", "2i", 0.2455, 0.8479, 0.7638], ["H", "2i", 0.2373, 0.7271, 0.1835], ["H", "2i", 0.2186, 0.343, 0.3145], ["H", "2i", 0.2987, 0.164, 0.4269], ["H", "2i", 0.3393, 0.0695, 0.7753], ["H", "2i", 0.3712, 0.7096, 0.0305], ["Cl", "2i", 0.2697, 0.8099, 0.4179], ["Cl", "2i", 0.2756, 0.4953, 0.7275], ["Cl", "2i", 0.2784, 0.2012, 0.087]], "relaxed_in": "r²SCAN+rVV10", "before_relaxation": {"source": "a guess, made by putting other elements into another crystal's structure, and relaxing or resizing it with learned potentials", "space_group": "P-1", "cell": {"a": 5.928, "b": 6.852, "c": 9.863, "alpha": 86.24, "beta": 86.45, "gamma": 85.67}, "sites": [["Sc", "1a", 0, 0, 0], ["Sc", "1h", 0.5, 0.5, 0.5], ["N", "2i", 0.1807, 0.9901, 0.7885], ["N", "2i", 0.2025, 0.7246, 0.0796], ["N", "2i", 0.2518, 0.3065, 0.4199], ["H", "2i", 0.0783, 0.0544, 0.7165], ["H", "2i", 0.0888, 0.3254, 0.4592], ["H", "2i", 0.1225, 0.5985, 0.078], ["H", "2i", 0.2174, 0.8492, 0.7618], ["H", "2i", 0.2408, 0.7348, 0.1784], ["H", "2i", 0.2435, 0.3205, 0.3167], ["H", "2i", 0.299, 0.1618, 0.4412], ["H", "2i", 0.327, 0.0592, 0.7773], ["H", "2i", 0.3551, 0.702, 0.0272], ["Cl", "2i", 0.2679, 0.8, 0.4171], ["Cl", "2i", 0.2753, 0.4983, 0.721], ["Cl", "2i", 0.2766, 0.2009, 0.0857]]}}, "values": {"formation_energy_eV_per_atom": -1.004, "energy_above_hull_meV_per_atom": 0, "cohesive_energy_eV_per_atom": 3.73, "band_gap_eV": 4.6, "gap_is_direct": false, "least_direct_gap_eV": 4.63, "density_g_per_cm3": 1.8, "volume_Å3_per_atom": 11.69, "magnetic_order": "none", "dimensions_of_bonding": 0, "is_polar": false, "nearest_neighbours_Å": {"N–H": 1.02, "Sc–N": 2.26, "H–Cl": 2.35}, "neighbours": {"Sc1": "4 N (2 at 2.27 and 2 at 2.28 Å) and 2 Cl at 2.43 Å [ScN₄Cl₂ octahedron]", "Sc2": "2 N at 2.26 Å and 4 Cl (2 at 2.47 and 2 at 2.49 Å) [ScN₂Cl₄ octahedron]", "N1, N2 and N3": "3 H at 1.02 Å and 1 Sc at 2.26 to 2.28 Å", "H1 and H3": "1 N at 1.02 Å, facing 1 Cl at 2.58 to 2.67 Å (N–H···Cl 138 to 162°)", "H2, H4, H5, H6, H7 and H9": "1 N at 1.02 Å, facing 1 Cl at 2.35 to 2.45 Å (N–H···Cl 143 to 168°)", "H8": "1 N at 1.02 Å, facing 1 Cl at 2.87 Å (N–H···Cl 118°)", "Cl1": "3 H (1 at 2.39, 1 at 2.42 and 1 at 2.44 Å) (bonded to other atoms) and 1 Sc at 2.49 Å", "Cl2 and Cl3": "1 H at 2.35 to 2.42 Å (bonded to another atom) and 1 Sc at 2.43 to 2.47 Å"}, "lowest_mixture_of_other_formulas": [{"formula": "NH4Cl", "space_group": "P-43m", "share_of_atoms": 0.562, "formation_energy_eV_per_atom": -0.706, "structure_is_from": "the Materials Project"}, {"formula": "Sc(NH3)2Cl3", "space_group": "P-1", "share_of_atoms": 0.375, "formation_energy_eV_per_atom": -1.178, "structure_is_from": "the Materials Project"}, {"formula": "ScN", "space_group": "Fm-3m", "share_of_atoms": 0.062, "formation_energy_eV_per_atom": -2.257, "structure_is_from": "the Materials Project"}], "energy_above_that_mixture_meV_per_atom": -25}, "notes_on_the_results": {"notes": ["DFT reaches this structure both by itself and after a learned potential has taken the relaxation's first steps. No distortion of lower symmetry was looked for, except any that an order of spins or orbitals brings, so the crystal may be unstable against one.", "The strongest bonds, judged by their lengths, form separate ScN₄H₁₂Cl₂ and ScN₂H₆Cl₄ groups, and the shortest contact between those is H–Cl at 2.35 Å. That joins two of one kind of part, and not parts of different kinds. Between atoms other than H it is N–Cl at 3.32 Å.", "The formation energy is relative to hcp Sc (ferromagnetic in r²SCAN+rVV10, unlike the real metal; the moments lower that metal by about 40 meV per Sc atom), N₂ molecules, H₂ molecules and Cl₂ molecules.", "The relaxed crystal is itself among the listed phases, one built by analogy with a form of InN₃H₉Cl₃.", "No moments survive from a start with parallel spins.", "The band gap is indirect, from the zone-boundary point k = (0.5, 0, 0) to Γ. The least direct gap lies at a point near k = (−0.46, 0.01, 0.09). Here k is in the reciprocal axes of the conventional cell."]}, "run_times": {"relaxation_and_ground_state": ["The learned potential PET-MAD, first guess at the structure, which DFT may not use (32 atoms): 16 s on 4 vCPUs (AMD EPYC).", "r²SCAN+rVV10 single point, 2 runs (32 atoms, 24 k-points, spin-polarised): 9 to 11 s each on 16 vCPUs (Intel Xeon).", "r²SCAN+rVV10 relaxation, 4 runs (32 atoms): from 7 s (18 k-points, 3 steps) to 20 s (112 k-points, 2 steps) on 16 vCPUs (Intel Xeon), summing to 56 s.", "r²SCAN+rVV10 single point with band energies, 3 runs (32 atoms, 24 k-points): from 9 s (bands at 15 k-points) to 30 s (bands at 107 k-points) on 16 vCPUs (Intel Xeon), summing to 53 s.", "Together these used 35 vCPU-minutes."]}}